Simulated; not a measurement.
{"formula": "TlPdF6", "space_group": "P-1", "property": "Bader charges", "method": {"name": "r²SCAN, with Bader's analysis of the density", "program": "our DFT code", "known_error": "In our tests on over 100 crystals, our DFT code's and VASP's mean charges of an element differed by 0.01 e in the median, and by about 0.3 e at most, in perchlorates, where our DFT code's match a calculation with all the electrons."}, "notes": ["A Bader charge is not an oxidation state: in a salt it's usually smaller, and in an alloy it also counts how the atoms share the space.", "Our own script averages the atoms' charges, and gives any maximum of the density on a bond between two like atoms of a non-metal or metalloid to those atoms.", "The values leave out spin–orbit coupling.", "The remaining notes are on the crystal's structure and ground state.", "r²SCAN can choose the wrong magnetic order, or give one to a crystal that really has none."], "caution": "The crystal's structure or ground state is in some doubt; see the notes after the results.", "structure": {"cell": {"a": 5.047, "b": 5.141, "c": 5.675, "alpha": 66, "beta": 63.91, "gamma": 62.34}, "sites": [["Tl", "1a", 0, 0, 0], ["Pd", "1h", 0.5, 0.5, 0.5], ["F", "2i", 0.1089, 0.4238, 0.7401], ["F", "2i", 0.2551, 0.9082, 0.2489], ["F", "2i", 0.4367, 0.731, 0.7336]], "relaxed_in": "r²SCAN", "starting_structure": "a calculated one from the Alexandria database"}, "values": {"mean_charges_e": {"Tl": 1.97, "Pd": 1.67, "F": -0.61}, "mean_basin_volumes_Å3": {"Tl": 15.3, "Pd": 12.1, "F": 14.3}}, "ground_state": {"method": "r²SCAN", "program": "our DFT code", "energy_above_hull_meV_per_atom": 44, "magnetic_order": "antiferromagnetic"}, "notes_on_the_results": {"notes": ["The remaining notes are on the crystal's structure and ground state.", "Without a U, the gap in r²SCAN of a compound with moments on an open d shell can be several times too narrow."]}, "run_times": {"this_property": ["Our DFT code, r²SCAN single point with Bader charges (16 atoms, 192 k-points, spin-polarised): 68 s on 16 vCPUs (Intel Xeon)."]}}